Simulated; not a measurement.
{"formula": "RbLiCe2S4", "space_group": "Cmcm", "property": "band gap", "method": {"name": "HSE06, without phonons or spin–orbit coupling", "program": "dft", "known_error": "We have no test on such magnets, and in our tests on 44 magnetic insulators of 3d metals HSE06 missed the measured gap by 0.7 eV on average."}, "notes": ["Whether the gap is direct is judged in the zone of the magnetic cell, which is twice as large as the crystal's primitive cell and folds its bands.", "The remaining notes are on the crystal's structure and ground state.", "r²SCAN leaves the 4f electron of trivalent Ce at the Fermi level, which can make an insulator a metal. A partly filled 4f shell has several states in r²SCAN, and a calculation can end in one that is up to 0.1 eV per atom above the lowest.", "r²SCAN+rVV10 can choose the wrong magnetic order, or give one to a crystal that really has none."], "caution": "The crystal's structure or ground state is in some doubt; see the notes after the results.", "values": {"band_gap_eV": 2.6, "gap_type": "indirect, but nearly direct", "least_direct_gap_eV": 2.63}, "structure": {"cell": {"a": 4.199, "b": 13.987, "c": 14.279}, "sites": [["Rb", "4c", 0, 0.1064, 0.25], ["Li", "4c", 0, 0.8331, 0.25], ["Ce", "8f", 0, 0.3665, 0.0598], ["S", "4a", 0, 0, 0], ["S", "4c", 0, 0.4205, 0.25], ["S", "8f", 0, 0.2599, 0.6092]], "relaxed_in": "r²SCAN+rVV10", "starting_structure": "a calculated one from the Alexandria database"}, "ground_state": {"method": "r²SCAN+rVV10", "program": "dft", "energy_above_hull_meV_per_atom": 0, "band_gap_eV": 0.42, "magnetic_order": "antiferromagnetic", "kind_of_order_is_decided_in_this_method": false}, "notes_on_the_results": {"notes": ["The remaining notes are on the crystal's structure and ground state.", "The magnetic order is undecided, since the states that were compared may fill their orbitals differently."]}, "run_times": {"this_property": ["HSE06 single point with band energies (32 atoms, 10 k-points, bands at 7 k-points, spin-polarised): 15 min on 32 vCPUs (AMD EPYC)."]}}